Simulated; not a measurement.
{"formula": "MgZnPdO4", "space_group": "Imma", "property": "quasiparticle band gap", "method": {"name": "G₀W₀ from r²SCAN, without phonons or spin–orbit coupling, but for the values that name the coupling", "program": "dft", "known_error": "In our tests on nine compounds of Fe, Co, Ni, Ru or Pt without moments, whose gaps are under 3 eV, G₀W₀ from r²SCAN missed the measured gap by 0.25 eV on average, and was usually too wide."}, "notes": ["For the gap with spin–orbit coupling, each band edge is moved as the coupling moves it in r²SCAN.", "Excitons absorb light below this gap: by some tens of meV in a covalent semiconductor, by up to several tenths of an eV in an oxide, and by 1 to 4 eV where molecular ions or separate groups, such as NO₂⁻ or VO₄³⁻, hold them.", "The DFT code gives the quasiparticle levels, and our own scripts extrapolate them in plane waves and k-points and interpolate them onto a denser mesh of k-points.", "Coordinates of k are in the reciprocal axes of the conventional cell."], "caution": "Some of these results are doubtful; see the notes after them.", "structure": {"cell": {"a": 5.909, "b": 6.044, "c": 8.466}, "sites": [["Mg", "4c", 0.25, 0.25, 0.25], ["Zn", "4e", 0, 0.25, 0.6468], ["Pd", "4a", 0, 0, 0], ["O", "8h", 0, 0.0209, 0.2368], ["O", "8i", 0.2274, 0.25, 0.0026]], "relaxed_in": "r²SCAN", "starting_structure": "a calculated one from the Alexandria database"}, "values": {"band_gap_eV": 2.49, "gap_type": "direct, or nearly so", "valence_top_at": "zone-boundary point k = (0, 0, 1)", "conduction_bottom_at": "zone-boundary point k = (0, 0, 1)", "least_direct_gap_eV": 2.49, "numerical_error_eV": 0.07, "quasiparticle_weight_at_valence_top": 0.73, "quasiparticle_weight_at_conduction_bottom": 0.76, "gap_between_the_same_states_in_r²SCAN_eV": 1.06, "gap_between_the_same_states_with_bare_exchange_eV": 10.7, "band_gap_with_spin_orbit_eV": 2.5, "least_direct_gap_with_spin_orbit_eV": 2.5}, "ground_state": {"method": "r²SCAN", "program": "dft", "energy_above_hull_meV_per_atom": 0, "band_gap_eV": 1.06, "magnetic_order": "none"}, "notes_on_the_results": {"notes": ["Other k-points, in another valley or along a flat band, lie so near an edge in energy that whether the gap is direct is too close to tell. Taken at face value, the valence band is 0.02 eV lower at a point near k = (0, 0.67, 0) than at the zone-boundary point k = (0, 0, 1), and the conduction band is 0.04 eV higher at a point near k = (0.49, 0.41, 0) than at the zone-boundary point k = (0, 0, 1).", "On 64 k-points, with the screening and the empty bands cut off at 100 eV, G₀W₀'s gap is an unconverged 2.21 eV. Extrapolating the mesh, from 27 and 64 points, changes that by −0.01 eV. Extrapolating the basis, by runs with harder PAW files and cutoffs of up to 260 eV on a coarser mesh, and by a remainder that is fitted to higher cutoffs in small cells, changes it by +0.28 eV. The numerical error is about ±0.07 eV, mostly from the basis.", "G₀W₀ more than doubles r²SCAN's gap, so it depends more than usual on that start. In our tests on 14 such crystals, a start from HSE06 gave 0.1 to 1.3 eV more, with a median of 0.45.", "Spin–orbit coupling changes r²SCAN's gap by under 0.02 eV."]}, "run_times": {"this_property": ["G₀W₀@r²SCAN quasiparticle energies with their ground state, 5 runs (14 atoms): from 12 s (4 k-points, 407 bands, 100 eV screening cutoff) to 80 s (4 k-points, 1,511 bands, 260 eV screening cutoff) on 4 vCPUs (Intel Xeon), summing to 2.6 min.", "G₀W₀@r²SCAN quasiparticle energies with their ground state (14 atoms, 4×4×4 k-mesh, 407 bands, 100 eV screening cutoff): 21 s on 16 vCPUs (Intel Xeon).", "r²SCAN single point with band energies (14 atoms, 4×4×4 k-mesh, bands at 19 k-points): 14 s on 4 vCPUs (Intel Xeon).", "r²SCAN+SOC single point with band energies (14 atoms, 4×4×4 k-mesh, with a search for the band edges over many further k-points): 8 s on 16 vCPUs (Intel Xeon).", "Together these used 19 vCPU-minutes."]}}